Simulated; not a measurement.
{"formula": "VIr6Al5", "space_group": "Immm", "property": "orbital make-up of the electronic states", "method": {"name": "r²SCAN, with Löwdin's projections of the states", "program": "our DFT code", "known_error": "In our tests on 61 crystals, our DFT code and VASP agreed within 0.05 eV on a centre and 1 point on a share nine times in ten, but another choice of orbitals often changes a share by 10 to 60% of itself, and typically moves a centre by 0.1 eV, or by 0.3 for an early metal's d and 0.7 for a metal's p."}, "notes": ["Our DFT code projects the states on free atoms' orbitals, made orthogonal by Löwdin's method, and our own script averages over energy, so counts and shares are approximate.", "A shell's centre is the mean energy of the middle 80% of its filled states, over all its element's atoms, and its marks are the means around their 10% and 90% points. Its count includes its share of the bonds, so a formally empty shell has one too.", "Energies are from the Fermi level, and states are counted down to −12 eV, or −17 for V 3d and Al 3p. A shell may have gaps between its marks, so its centre is a mean and needn't be a level. Weight in a distant band can pull a mark far out, and the centre too.", "Densities of states are of both spins, and are converged to about 5%, except beside narrow peaks and in dips. Those at the Fermi level are averaged over about 0.1 eV, so beside a steep edge they take in its tail.", "The rest of the states lies in shells that aren't named, such as most elements' outer s, or in no orbital, as between the atoms. Most metals' empty p shells aren't projected on, so their neighbours' counts and shares take in part of that weight.", "These states are calculated without spin–orbit coupling, which would split Ir 5d.", "The remaining notes are on the crystal's structure and ground state.", "r²SCAN can give a metal moments that are too large, or that the real one lacks, and can choose the wrong order."], "values": {"filled_shells": {"V 3d": {"electrons_per_atom": 3.8, "centre_eV": -2.11, "lower_mark_eV": -5.8, "upper_mark_eV": -0.2}, "Ir 5d": {"electrons_per_atom": 8.2, "centre_eV": -4.07, "lower_mark_eV": -6.6, "upper_mark_eV": -2.1}, "Al 3p": {"electrons_per_atom": 2.2, "centre_eV": -5.47, "lower_mark_eV": -9.2, "upper_mark_eV": -2.2}}, "states_at_the_fermi_level_per_eV_per_atom": 0.16, "mean_states_per_eV_per_atom_in_ranges_from_the_fermi_level": {"−1.5 to 0 eV": 0.25, "−0.3 to 0 eV": 0.37, "0 to 0.3 eV": 0.23, "0 to 1.5 eV": 0.52}, "shares_at_the_fermi_level_percent": {"Ir 5d": 68, "V 3d": 17, "Al 3p": 8, "the rest": 7}, "states_at_the_fermi_level_per_eV_per_atom_of_its_element": {"V 3d": 0.33, "Ir 5d": 0.22, "Al 3p": 0.032}}, "structure": {"cell": {"a": 4.245, "b": 6.015, "c": 12.748}, "sites": [["V", "2a", 0, 0, 0], ["Ir", "4h", 0, 0.2441, 0.5], ["Ir", "8l", 0, 0.2531, 0.1686], ["Al", "2d", 0.5, 0, 0.5], ["Al", "4i", 0, 0, 0.3323], ["Al", "4j", 0.5, 0, 0.163]], "relaxed_in": "r²SCAN", "starting_structure": "a calculated one from the Alexandria database"}, "ground_state": {"method": "r²SCAN", "program": "our DFT code", "energy_above_hull_meV_per_atom": 35, "magnetic_order": "antiferromagnetic"}, "notes_on_the_results": {"notes": ["Within 1.5 eV of the Fermi level the density of states, per eV and atom and averaged over about 0.1 eV, is highest (0.88) at +0.50 eV. Within 1.5 eV of the Fermi level it is lowest (0.13) at −0.75 eV."]}, "run_times": {"this_property": ["Our DFT code, r²SCAN single point with density of states (24 atoms, 180 k-points, 1,210-point k-mesh for the density of states, spin-polarised): 5.8 min on 16 vCPUs (AMD EPYC)."]}}